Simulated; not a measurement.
{"formula": "La2Cu3ZnGa4", "space_group": "P-4m2", "property": "plasma frequency and Fermi velocity", "method": {"name": "r²SCAN", "program": "The DFT code and BoltzTraP2 26.3.1", "known_error": "In our tests on 28 metals, its plasma frequencies missed the measured ones by 13% in the median and were mostly too high, most of all in the magnets Fe and FeSn, at 1.7 and 2.6 times the measured."}, "notes": ["BoltzTraP2 interpolated the bands from 276 irreducible k-points. The sums over the Fermi surface are at 300 K, without spin–orbit coupling. The plasma frequency is Drude's, unscreened. All electrons are taken to have one mean free path λ, which isn't calculated. Correlations that make electrons heavier are left out."], "values": {"plasma_frequency_eV": 4.82, "rms_fermi_velocity_1e5_m_per_s": 5.87, "resistivity_times_mean_free_path_1e-16_ohm_m2": 13.1, "lowest_plasma_frequency_eV": 4.08, "highest_plasma_frequency_eV": 5.15, "resistivity_times_mean_free_path_along_best_axis_1e-16_ohm_m2": 11.6, "resistivity_times_mean_free_path_along_worst_axis_1e-16_ohm_m2": 17.9}, "structure": {"cell": {"a": 4.264, "c": 10.222}, "sites": [["La", "2g", 0, 0.5, 0.25], ["Cu", "1a", 0, 0, 0], ["Cu", "2g", 0, 0.5, 0.6265], ["Zn", "1b", 0.5, 0.5, 0], ["Ga", "1c", 0.5, 0.5, 0.5], ["Ga", "1d", 0, 0, 0.5], ["Ga", "2g", 0, 0.5, 0.8667]], "relaxed_in": "r²SCAN", "starting_structure": "a calculated one from the Alexandria database"}, "ground_state": {"method": "r²SCAN", "program": "dft", "energy_above_hull_meV_per_atom": 13, "magnetic_order": "none"}, "notes_on_the_results": {"notes": ["The plasma frequency is 5.15 eV in the ab plane and 4.08 along c, with a root mean square of 4.82. On their own k-mesh, these sums have 0.48 states per eV and atom at the Fermi level.", "The resistivity times λ is 11.6 × 10⁻¹⁶ Ω m² in the ab plane and 17.9 along c, with a harmonic mean of 13.1."]}, "run_times": {"this_property": ["r²SCAN single point with band energies (10 atoms, 256 k-points, bands at 50 k-points): 27 s on 4 vCPUs (AMD EPYC).", "r²SCAN single point with band energies, 4 runs (10 atoms, 256 k-points): from 15 s (bands at 126 k-points) to 34 s (bands at 320 k-points) on 16 vCPUs (AMD EPYC), summing to 99 s.", "BoltzTraP2, band interpolation and Boltzmann transport, 3 runs (10 atoms, 6 bands): from 7 s (50 irreducible k-points) to 8 s (276 irreducible k-points) on 4 vCPUs (AMD EPYC), summing to 23 s.", "Together these used 30 vCPU-minutes."]}}